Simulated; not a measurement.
{"formula": "RbBa4P3O", "space_group": "I4/mcm", "property": "electric field gradients and quadrupole couplings", "method": {"name": "r²SCAN+rVV10", "program": "dft", "known_error": "In our tests on 74 crystals, 83 quadrupole couplings of various elements lay typically 10% from the measured ones, and within 25% four times in five, though small ones can be far off."}, "notes": ["The gradients are for atoms at rest. Vzz is the tensor's principal value of largest size. A coupling is the size of eQVzz/h, for the isotope's tabulated quadrupole moment Q (Stone, IAEA, INDC(NDS)-0833, 2021). A site's number counts its element's sites in the structure's order.", "The remaining notes are on the crystal's structure and ground state.", "The gap in r²SCAN+rVV10 is typically 20 to 30% too narrow, by our tests."], "caution": "Some of these results are doubtful; see the notes after them.", "structure": {"cell": {"a": 8.273, "c": 15.592}, "sites": [["Rb", "4c", 0, 0, 0], ["Ba", "16l", 0.1683, 0.6683, 0.1495], ["P", "4a", 0, 0, 0.25], ["P", "8h", 0.4029, 0.9029, 0], ["O", "4b", 0, 0.5, 0.25]], "relaxed_in": "r²SCAN+rVV10", "starting_structure": "a guess, made by putting other elements into another crystal's structure, and relaxing or resizing it with learned potentials"}, "values": {"sites": {"Rb": {"Vzz_1e21_V_per_m2": 5.37, "asymmetry": 0.0, "Vzz_axis": "along c", "isotope": "87Rb", "quadrupole_coupling_size_MHz": 17.3, "highest_NQR_line_MHz": 8.67}, "Ba": {"Vzz_1e21_V_per_m2": -6.82, "asymmetry": 0.98, "isotope": "137Ba", "quadrupole_coupling_size_MHz": 38.9, "highest_NQR_line_MHz": 22.3}, "P1": {"Vzz_1e21_V_per_m2": 1.55, "asymmetry": 0.0}, "P2": {"Vzz_1e21_V_per_m2": 11.4, "asymmetry": 0.07}, "O": {"Vzz_1e21_V_per_m2": -0.49, "asymmetry": 0.0, "isotope": "17O", "quadrupole_coupling_size_MHz": 0.301, "highest_NQR_line_MHz": 0.09}}}, "ground_state": {"method": "r²SCAN+rVV10", "program": "dft", "energy_above_hull_meV_per_atom": 0, "magnetic_order": "none"}, "notes_on_the_results": {"notes": ["Where the asymmetry is near 1, Vzz's sign and axis say little."]}, "run_times": {"this_property": ["r²SCAN+rVV10 single point with electric field gradients (18 atoms, 75 k-points): 44 s on 4 vCPUs (Intel Xeon)."]}}